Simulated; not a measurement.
{"formula": "Na4HgBr4", "space_group": "I4/m", "property": "relaxed structure and formation energy", "method": {"name": "r²SCAN+rVV10", "program": "our DFT code"}, "notes": ["A learned potential took the relaxation's first steps, and DFT finished it. No distortion of lower symmetry was looked for, except any that an order of spins or orbitals brings, so the crystal may be unstable against one.", "The values with spin–orbit coupling rest on a further run, with no atom moved. All the others leave it out. In our tests on six compounds, our DFT code and VASP differed by 0.01 eV per atom on average in the coupling's effect on the formation energy.", "The hull is built from a list of measured and predicted phases of these elements, in the same method. Most of those were relaxed by a learned potential and then loosely by DFT, which in a few left the potential's cell as it was.", "The formation energy is relative to bcc Na, solid Hg and solid Br₂.", "Our list of phases has no other structure of this formula, so none was compared.", "The gap in r²SCAN+rVV10 is typically 20 to 30% too narrow, by our tests.", "With spin–orbit coupling a gap in r²SCAN+rVV10 is usually too narrow, so it needn't be nearer the real one than the gap without."], "values": {"formation_energy_eV_per_atom": -1.491, "energy_above_hull_meV_per_atom": 109, "cohesive_energy_eV_per_atom": 2.74, "band_gap_eV": 4.56, "gap_is_direct": false, "least_direct_gap_eV": 4.61, "density_g_per_cm3": 3.76, "volume_Å3_per_atom": 30.02, "magnetic_order": "none", "formation_energy_with_spin_orbit_eV_per_atom": -1.478, "band_gap_with_spin_orbit_eV": 4.39, "least_direct_gap_with_spin_orbit_eV": 4.41, "dimensions_of_bonding": 3, "is_polar": false, "nearest_neighbours_Å": {"Na–Br": 2.86, "Na–Hg": 3.44}, "neighbours": {"Na": "5 Br (2 at 2.86, 2 at 2.90 and 1 at 2.93 Å) and 1 Hg at 3.44 Å [NaBr₅ square pyramid]", "Hg": "4 Na at 3.44 Å [square]", "Br": "5 Na (2 at 2.86, 2 at 2.90 and 1 at 2.93 Å)"}, "shortest_distances_of_other_pairs_Å": {"Na–Na": 3.98}, "lowest_mixture_of_other_formulas": [{"formula": "NaBr", "space_group": "Fm-3m", "share_of_atoms": 0.889, "formation_energy_eV_per_atom": -1.8, "structure_is_from": "the Materials Project"}, {"formula": "Hg", "share_of_atoms": 0.111}], "energy_above_that_mixture_meV_per_atom": 109}, "structure": {"cell": {"a": 9.654, "c": 5.798}, "sites": [["Na", "8h", 0.1228, 0.3343, 0], ["Hg", "2a", 0, 0, 0], ["Br", "8h", 0.1781, 0.6252, 0]], "relaxed_in": "r²SCAN+rVV10", "before_relaxation": {"source": "a calculated one from the Alexandria database", "space_group": "I4/m", "cell": {"a": 10.051, "c": 5.939}, "sites": [["Na", "8h", 0.1363, 0.3472, 0], ["Hg", "2a", 0, 0, 0], ["Br", "8h", 0.1608, 0.6384, 0]]}}, "notes_on_the_results": {"notes": ["Through its 5 Br, Na shares edges with 7 Na, and corners with 6 Na (Na–Br–Na 114 to 175°). That count leaves out Hg.", "No moments survive from a start with parallel spins.", "The band gap is indirect, from the zone-boundary point k = (1, 0, 0) to the zone-boundary point k = (0.5, 0.5, 0). The least direct gap lies at the zone-boundary point k = (0.5, 0.5, 0). Here k is in the reciprocal axes of the conventional cell."], "on_the_method": {"known_error": "On compounds with a large volume per atom in our tests, it missed measured formation enthalpies by 0.06 eV per atom and volumes by 1.7% on average. Its competing phases and elements may have used any of our builds. Put on one zero, their energies agreed within 0.13 meV per atom in nine of ten, but about one magnetic run in fifty ended in another state."}}, "run_times": {"relaxation_and_ground_state": ["The learned potential PET-MAD, first guess at the structure, which DFT may not use (9 atoms): 10 s on 4 vCPUs (AMD EPYC).", "Our DFT code, r²SCAN+rVV10 single point, 2 runs (9 atoms): 7 s (24 k-points) and 11 s (32 k-points, spin-polarised) on 4 vCPUs (Intel Xeon).", "Our DFT code, r²SCAN+rVV10 relaxation (9 atoms, 32 k-points, 6 steps): 16 s on 4 vCPUs (Intel Xeon).", "Our DFT code, r²SCAN+rVV10 relaxation (9 atoms, 160 k-points, 2 steps): 7 s on 16 vCPUs (Intel Xeon).", "Our DFT code, r²SCAN+rVV10 single point with band energies, 2 runs (9 atoms, 32 k-points): 11 s (bands at 19 k-points) and 12 s (bands at 45 k-points) on 4 vCPUs (Intel Xeon).", "Our DFT code, r²SCAN+rVV10+SOC single point with band energies, 2 runs (9 atoms, 24 k-points): 6 s (bands at 9 k-points) and 15 s (with a search for the band edges over many further k-points) on 16 vCPUs (Intel Xeon).", "Together these used 12 vCPU-minutes."]}}